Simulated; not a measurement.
{"material": "amorphous SiO₂/largely crystalline HfO₂ with an oxide layer of 50% La and 50% Sr", "family": "dipole layers between amorphous silica and largely crystalline hafnia", "design": {"dopant": "La", "codopant": "Sr", "share": 50}, "added_cations_1e14_per_cm2": {"La": 3.63, "Sr": 3.63}, "method": "Learned potentials made this structure. NEP89 quenched the two films, and PET-MAD relaxed them, and then, with every mass set to 25 u, melted the middle of the stack at 5000 K, held it at 3200 K for 4.5 ps, cooled it to 1400 K in 9 ps and then to 100 K, and relaxed it. r²SCAN at 500 eV (PAW, Γ point, dipole correction) then relaxed it for up to 12 steps, towards 0.12 eV/Å. Atoms tagged 0 stayed where the potentials put them, and those tagged 2 moved as one body. The undoped stacks' and crystalline oxides' values were calculated beforehand in the DFT code, with the same PAW files. A threshold shift is the vacuum step of a blank, which is the same stack with a layer of HfO₂, less this stack's.", "check_against_measurements": "This method missed its check: for six elements, differences between mean shifts were 0.32 V off, where 0.25 was allowed and predicting no change gives 0.44. That supports a large change's direction, and not its size. The other quantities are unchecked. Measured with Sr alone, in other stacks: the most negative of five caps of unknown dose (Kirsch et al., Applied Physics Letters, 2008), whose shifts were 0.25 to 0.6 V in size (Sivasubramani et al., VLSI Symposium 2007).", "limits": "There is no silicon channel, gate metal or fixed charge, and the layer was put at the interface by hand. The potentials have no explicit long-range electrostatics. PET-MAD's energies favour large dipoles more than r²SCAN's do, so it probably exaggerates differences between layers. The slab's free faces can set its gap. The melt's height is fixed by an assumed volume for each oxide, which the added thickness mostly repeats.", "note": "This is one small glass. Its step scatters from glass to glass by 0.6 to 1.2 V, depending on the layer, so only the mean of many is a prediction. A state's shares are as the DFT code divides it among the atoms, and another division would give other shares.", "zero_of_the_shifts": "The blank only adds HfO₂ to HfO₂, which should shift nothing, yet its vacuum step lies 0.26 ± 0.05 V from that of the stack with no layer, for an unknown cause. So the zero of these shifts is unsure by about that much, and those from the blank were mostly more negative than the measured ones.", "threshold_shift_of_all_cells_V": {"mean": -0.976, "standard_error": 0.083, "cells": 127, "mean_from_the_stack_with_no_layer": -0.716}, "r2SCAN": {"vacuum_step_hafnia_less_silica_eV": -1.598, "slab_gap_eV": 3.936, "highest_filled_state_shares": {"O": 0.94, "Si": 0.01, "Hf": 0.04, "La": 0.01, "Sr": 0.0}, "lowest_empty_state_shares": {"O": 0.4, "Si": 0.0, "Hf": 0.58, "La": 0.02, "Sr": 0.0}, "threshold_shift_V": 0.831, "largest_force_left_eV_per_angstrom": 0.191, "dopants": {"La": {"effective_coordination_number": 5.31, "oxygen_bond_angstrom": 2.462, "share_of_its_oxygens_on_Si": 0.17, "share_of_its_oxygens_on_Hf": 0.89}, "Sr": {"effective_coordination_number": 5.27, "oxygen_bond_angstrom": 2.535, "share_of_its_oxygens_on_Si": 0.45, "share_of_its_oxygens_on_Hf": 0.65}}, "Si_O_Si_bridges": 45, "oxygens_on_one_Si": 6, "O_O_bonds": 0}, "structure_from_the_learned_potentials": {"cell_angstrom": [10.5, 10.5, 29.0], "elements": "O Si Si O O Si Si O O Si O O O O O O Si Si O O O O O Si O O O O O Si O O Si Si Si O O O O O Si O Si O O Si O Si O O O O O O Si Si Si O Si O Si O O O O O Si Si Si O O O O O Hf O O O O O Hf O Hf O Hf O O O O Hf O O O O O Hf O Hf Hf O Hf O O Hf Hf O O O O Hf O O Hf O O Hf Hf O Hf Hf O Hf Hf O O O Hf O O O O Hf O Hf O O Hf Hf O O O O O O La Sr O Sr Sr La O O O O La O O O O O La Sr", "tags": "100010010110110111110011000011111010011100101100100110011100101100100111222212212121221211222221122221211212112212211212111111212112211222111111111111111111111111", "positions_angstrom": [[1.876, 5.799, 10.387], [0.858, 0.258, 6.399], [0.683, 7.931, 6.051], [0.767, 7.976, 7.681], [3.864, 2.225, 12.208], [5.648, 7.048, 6.306], [1.409, 3.101, 6.464], [5.104, 5.792, 12.35], [6.904, 7.275, 5.253], [2.272, 2.721, 12.302], [10.423, 9.721, 12.127], [8.52, 2.298, 7.927], [2.466, 4.318, 12.571], [5.447, 0.299, 11.417], [2.857, 6.079, 7.771], [2.874, 0.013, 11.504], [1.67, 7.539, 14.047], [4.042, 1.021, 11.103], [9.147, 7.651, 10.993], [1.911, 8.673, 10.023], [10.346, 3.455, 6.206], [1.143, 9.414, 5.517], [1.708, 2.602, 10.742], [9.451, 9.267, 11.004], [4.306, 6.373, 5.65], [8.108, 4.556, 6.705], [7.948, 8.412, 7.338], [8.141, 2.042, 5.453], [8.006, 10.027, 11.213], [7.815, 2.716, 9.296], [0.442, 8.059, 14.927], [2.197, 8.715, 13.04], [5.048, 6.814, 11.132], [8.178, 8.204, 5.717], [6.726, 0.068, 10.452], [1.36, 10.481, 7.922], [1.685, 6.778, 5.523], [3.718, 1.523, 9.573], [6.281, 9.536, 9.296], [9.779, 9.136, 17.196], [8.206, 0.493, 6.007], [6.148, 6.028, 7.454], [8.95, 4.043, 11.689], [6.993, 0.261, 7.102], [1.211, 6.442, 12.971], [2.672, 8.926, 11.468], [1.627, 2.932, 8.051], [8.802, 3.104, 6.53], [9.993, 9.558, 9.479], [5.395, 8.51, 7.035], [6.852, 3.969, 8.956], [8.949, 3.13, 10.361], [4.416, 6.377, 9.731], [9.749, 0.4, 6.521], [2.838, 5.842, 6.177], [2.587, 2.711, 9.364], [7.995, 6.642, 10.537], [6.556, 7.34, 10.794], [6.639, 9.308, 7.77], [1.596, 1.596, 5.831], [1.402, 5.312, 11.861], [2.412, 4.269, 5.891], [4.112, 8.124, 11.557], [6.921, 1.539, 9.858], [9.667, 7.594, 5.528], [8.064, 9.692, 5.012], [3.105, 5.595, 9.288], [0.899, 9.18, 8.772], [7.376, 5.182, 8.022], [8.258, 6.129, 9.008], [8.01, 5.343, 11.502], [3.494, 4.039, 9.346], [4.565, 6.615, 22.176], [4.235, 8.364, 23.987], [3.086, 10.115, 23.561], [7.044, 4.865, 23.941], [8.201, 4.568, 20.051], [9.488, 8.368, 23.985], [7.086, 10.118, 21.982], [2.02, 3.061, 17.841], [0.423, 1.365, 22.455], [3.01, 7.972, 19.878], [5.679, 4.864, 22.463], [5.47, 8.451, 20.403], [3.089, 3.114, 23.559], [1.792, 4.87, 23.937], [6.909, 3.488, 17.947], [7.092, 6.609, 21.98], [4.334, 6.865, 17.616], [7.343, 0.016, 19.903], [4.562, 3.115, 22.168], [4.561, 10.118, 22.177], [9.814, 6.618, 22.172], [1.79, 1.365, 23.927], [9.487, 4.87, 23.988], [3.761, 9.791, 20.153], [6.743, 6.47, 18.587], [8.342, 6.615, 23.565], [5.677, 1.367, 22.466], [9.485, 1.361, 23.983], [8.341, 3.116, 23.57], [8.079, 8.688, 19.612], [1.837, 3.119, 21.975], [2.56, 3.056, 19.694], [3.418, 8.588, 16.835], [7.093, 3.116, 21.983], [8.224, 1.758, 20.123], [9.813, 3.119, 22.179], [0.578, 5.36, 15.973], [7.033, 5.239, 16.778], [9.807, 10.115, 22.166], [7.046, 8.365, 23.933], [10.201, 7.239, 16.702], [1.837, 10.112, 21.974], [1.841, 6.615, 21.975], [9.675, 3.179, 19.727], [8.236, 6.667, 19.904], [4.232, 1.37, 23.987], [7.869, 2.037, 16.63], [3.089, 6.614, 23.562], [4.481, 2.998, 19.02], [4.652, 6.625, 19.555], [1.261, 6.717, 19.683], [0.574, 4.702, 20.289], [2.978, 5.314, 19.383], [0.546, 1.77, 20.249], [0.428, 4.869, 22.46], [2.888, 7.184, 15.09], [1.794, 8.367, 23.932], [8.236, 6.758, 16.22], [0.403, 8.299, 20.411], [8.34, 10.114, 23.563], [7.043, 1.369, 23.942], [6.398, 3.2, 19.834], [4.496, 9.66, 18.294], [4.234, 4.861, 23.982], [0.427, 8.369, 22.457], [5.675, 8.366, 22.463], [6.049, 1.922, 15.711], [9.806, 6.484, 18.685], [5.56, 4.956, 20.413], [5.55, 5.28, 15.537], [9.352, 1.468, 15.42], [2.86, 0.939, 19.504], [4.479, 1.288, 17.294], [5.144, 7.31, 14.162], [8.449, 3.318, 13.013], [0.405, 10.463, 14.221], [6.062, 3.588, 13.745], [2.692, 5.206, 16.842], [1.353, 2.126, 13.456], [9.605, 2.406, 17.917], [4.972, 9.046, 15.775], [2.31, 10.291, 16.723], [0.528, 0.333, 18.178], [8.098, 3.918, 15.721], [10.481, 4.536, 11.925], [5.664, 1.136, 20.365], [7.075, 0.533, 17.936], [1.624, 7.259, 17.672], [10.174, 3.565, 14.689], [7.068, 8.715, 17.182]]}, "structure_after_r2SCAN": {"cell_angstrom": [10.5, 10.5, 29.0], "elements": "O Si Si O O Si Si O O Si O O O O O O Si Si O O O O O Si O O O O O Si O O Si Si Si O O O O O Si O Si O O Si O Si O O O O O O Si Si Si O Si O Si O O O O O Si Si Si O O O O O Hf O O O O O Hf O Hf O Hf O O O O Hf O O O O O Hf O Hf Hf O Hf O O Hf Hf O O O O Hf O O Hf O O Hf Hf O Hf Hf O Hf Hf O O O Hf O O O O Hf O Hf O O Hf Hf O O O O O O La Sr O Sr Sr La O O O O La O O O O O La Sr", "tags": "100010010110110111110011000011111010011100101100100110011100101100100111222212212121221211222221122221211212112212211212111111212112211222111111111111111111111111", "positions_angstrom": [[1.964, 6.115, 10.422], [0.858, 0.258, 6.399], [0.683, 7.931, 6.051], [0.767, 7.976, 7.681], [3.792, 2.322, 12.246], [5.648, 7.048, 6.306], [1.409, 3.101, 6.464], [5.122, 6.058, 12.306], [6.904, 7.275, 5.253], [2.216, 2.876, 12.311], [10.405, 9.773, 12.099], [8.52, 2.298, 7.927], [2.456, 4.487, 12.434], [5.442, 0.408, 11.44], [2.857, 6.079, 7.771], [2.878, 0.064, 11.544], [1.417, 7.71, 13.881], [4.016, 1.118, 11.156], [9.203, 7.629, 11.012], [2.006, 8.756, 9.893], [10.346, 3.455, 6.206], [1.143, 9.414, 5.517], [1.643, 2.599, 10.775], [9.437, 9.265, 10.996], [4.306, 6.373, 5.65], [8.108, 4.556, 6.705], [7.948, 8.412, 7.338], [8.141, 2.042, 5.453], [7.962, 9.991, 11.191], [7.797, 2.701, 9.29], [0.223, 8.446, 14.633], [2.242, 8.465, 12.708], [5.145, 6.957, 10.997], [8.178, 8.204, 5.717], [6.681, 0.078, 10.445], [1.36, 10.481, 7.922], [1.685, 6.778, 5.523], [3.703, 1.604, 9.616], [6.225, 9.556, 9.283], [9.503, 9.669, 16.821], [8.206, 0.493, 6.007], [6.148, 6.028, 7.454], [9.046, 4.071, 11.643], [6.993, 0.261, 7.102], [0.931, 6.385, 13.081], [2.779, 8.988, 11.288], [1.627, 2.932, 8.051], [8.802, 3.104, 6.53], [9.99, 9.531, 9.475], [5.395, 8.51, 7.035], [6.852, 3.969, 8.956], [8.881, 3.039, 10.417], [4.497, 6.389, 9.656], [9.749, 0.4, 6.521], [2.838, 5.842, 6.177], [2.53, 2.75, 9.405], [8.076, 6.613, 10.498], [6.663, 7.367, 10.631], [6.639, 9.308, 7.77], [1.596, 1.596, 5.831], [1.356, 5.489, 11.795], [2.412, 4.269, 5.891], [4.293, 8.348, 11.296], [6.89, 1.512, 9.784], [9.667, 7.594, 5.528], [8.064, 9.692, 5.012], [3.113, 5.688, 9.309], [0.899, 9.18, 8.772], [7.376, 5.182, 8.022], [8.342, 6.084, 8.975], [7.982, 5.309, 11.472], [3.374, 4.117, 9.466], [4.243, 7.23, 21.895], [3.913, 8.98, 23.706], [2.765, 10.73, 23.28], [6.722, 5.48, 23.659], [7.864, 5.2, 19.808], [9.166, 8.983, 23.703], [6.765, 10.734, 21.7], [1.758, 3.575, 17.479], [0.101, 1.981, 22.173], [2.709, 8.595, 19.665], [5.358, 5.48, 22.181], [5.18, 9.101, 20.108], [2.768, 3.73, 23.277], [1.47, 5.486, 23.656], [6.607, 4.051, 17.71], [6.771, 7.224, 21.698], [4.059, 7.538, 17.428], [7.026, 0.603, 19.634], [4.241, 3.73, 21.887], [4.239, 10.733, 21.895], [9.492, 7.234, 21.89], [1.468, 1.981, 23.646], [9.165, 5.486, 23.706], [3.444, 10.437, 19.876], [6.461, 7.061, 18.327], [8.021, 7.231, 23.283], [5.356, 1.983, 22.184], [9.163, 1.976, 23.701], [8.019, 3.732, 23.288], [7.778, 9.303, 19.319], [1.515, 3.734, 21.693], [2.17, 3.626, 19.402], [3.048, 9.167, 16.584], [6.771, 3.731, 21.702], [7.932, 2.347, 19.783], [9.491, 3.735, 21.898], [0.359, 5.896, 15.899], [6.782, 5.788, 16.548], [9.485, 10.731, 21.885], [6.724, 8.98, 23.652], [9.917, 7.749, 16.453], [1.515, 10.728, 21.692], [1.52, 7.23, 21.693], [9.33, 3.846, 19.436], [7.942, 7.278, 19.646], [3.91, 1.985, 23.705], [7.466, 2.572, 16.436], [2.767, 7.23, 23.281], [4.136, 3.601, 18.713], [4.347, 7.253, 19.344], [0.964, 7.341, 19.411], [0.276, 5.302, 20.007], [2.674, 5.913, 19.127], [0.236, 2.436, 19.911], [0.106, 5.485, 22.178], [2.611, 7.553, 14.998], [1.472, 8.983, 23.65], [7.957, 7.312, 15.963], [0.06, 8.895, 20.141], [8.019, 10.73, 23.282], [6.722, 1.985, 23.66], [6.015, 3.791, 19.562], [4.101, 10.302, 17.99], [3.912, 5.476, 23.7], [0.105, 8.984, 22.175], [5.354, 8.982, 22.181], [5.725, 2.491, 15.466], [9.506, 7.075, 18.43], [5.226, 5.556, 20.14], [5.242, 5.815, 15.412], [9.1, 1.79, 15.546], [2.544, 1.572, 19.248], [3.968, 1.905, 16.952], [4.776, 7.799, 13.927], [8.727, 3.445, 13.063], [0.037, 10.848, 14.118], [6.12, 4.103, 13.526], [2.576, 5.765, 16.681], [1.306, 2.419, 13.535], [9.314, 3.286, 17.568], [4.566, 9.593, 15.468], [1.914, 10.871, 16.409], [0.054, 0.958, 17.757], [7.806, 4.437, 15.447], [10.514, 4.701, 11.457], [5.333, 1.734, 20.091], [6.766, 1.063, 17.674], [1.343, 7.899, 17.444], [10.097, 3.935, 14.978], [6.675, 9.256, 16.891]]}, "run_times": ["melt and quench of 2 cells with the learned potential PET-MAD, 64 runs (162 atoms): 2,197 to 5,242 s each on 4 vCPUs (AMD EPYC, Intel Xeon).", "r²SCAN relaxation, 128 runs (162 atoms): 117 to 1,333 s each on 16 vCPUs (AMD EPYC, Intel Xeon).", "HSE06 single point, 4 runs (162 atoms): 443 to 691 s each on 16 vCPUs (AMD EPYC)."]}